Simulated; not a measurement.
{"formula": "C2H12Fe2N2O10P2", "space_group": "P2_1/c", "property": "magnetic ordering temperature, exchange couplings and magnons", "method": {"name": "r²SCAN+U+rVV10 (U = 2.5 eV on Fe) fit to collinear orders' energies, with a classical Monte Carlo", "program": "The DFT code and UppASD 6.0.2", "known_error": "On oxides and fluorides with a U it was mostly too low, and came within a quarter of the measured ordering temperature for 7 of 9 in our first test but only 1 of 11 in a second, where it gave 0.1 to 2 times the measured one, and it was far too high for a ferromagnetic iodide."}, "notes": ["These values belong to the calculated collinear order, which may well not be the real one, and another order would have others.", "The couplings are from the energies of collinear orders, with the relaxed crystal held. 12 runs were made, in cells of up to 120 atoms. The k-meshes have 10 to 20 points.", "The Curie–Weiss temperature is much rougher than an ordering temperature, and can have the wrong sign where couplings compete.", "A coupling's neighbours are the number of such pairs that an atom of its first site has, on average.", "With the same couplings, quantum spins S would have mean-field and Curie–Weiss temperatures (S + 1)/S times as large as these classical ones.", "With a U the couplings and magnons may still be too strong. Classical spins order too low, which can hide that in the temperature.", "The remaining notes are on the crystal's structure and ground state.", "In our tests on oxides, the gap in r²SCAN with a U missed measured ones by 0.5 eV on average, and was about as often too wide as too narrow.", "r²SCAN+U+rVV10 can choose the wrong magnetic order, or give one to a crystal that really has none."], "caution": "Some of these results are doubtful; see the notes after them.", "values": {"neel_temperature_K": 23, "mean_field_temperature_K": 59, "curie_weiss_temperature_K": -64, "model_keeps_the_order": true, "magnon_bandwidth_meV": 6.1, "fastest_magnon_speed_km_per_s": 2.7, "mean_spins_with_what_they_induce_μB": {"Fe": 5.0}, "chief_couplings": [{"pair": "Fe–Fe", "distance_Å": 3.07, "neighbours": 2, "spins": "opposed", "J_meV": -5.16}, {"pair": "Fe–Fe", "distance_Å": 5.42, "neighbours": 2, "spins": "opposed", "J_meV": -2.79}, {"pair": "Fe–Fe", "distance_Å": 6.13, "neighbours": 2, "spins": "parallel", "J_meV": -0.34}]}, "structure": {"cell": {"a": 4.491, "b": 6.125, "c": 18.371, "beta": 94.3}, "sites": [["N", "4e", 0.0557, 0.2344, 0.4524], ["H", "4e", 0.0946, 0.6067, 0.0623], ["H", "4e", 0.1435, 0.2194, 0.9048], ["H", "4e", 0.2198, 0.659, 0.4681], ["H", "4e", 0.221, 0.1751, 0.4897], ["H", "4e", 0.2735, 0.5237, 0.5545], ["H", "4e", 0.3688, 0.614, 0.6897], ["Fe", "4e", 0.0039, 0.6411, 0.2542], ["C", "4e", 0.108, 0.5886, 0.5135], ["P", "4e", 0.4919, 0.1, 0.6539], ["O", "4e", 0.1542, 0.6136, 0.6933], ["O", "4e", 0.2361, 0.1055, 0.7083], ["O", "4e", 0.3211, 0.105, 0.3257], ["O", "4e", 0.3254, 0.6888, 0.3333], ["O", "4e", 0.3588, 0.0832, 0.576]], "relaxed_in": "r²SCAN+U+rVV10 (U = 2.5 eV on Fe)", "starting_structure": "a measured one from the Crystallography Open Database"}, "ground_state": {"method": "r²SCAN+U+rVV10", "program": "dft", "energy_above_hull_meV_per_atom": 60, "magnetic_order": "antiferromagnetic"}, "notes_on_the_results": {"notes": ["They are fitted to E = −Σ J e·e over pairs of unit vectors, so a positive J favours parallel spins. There are 5 couplings, out to 9.2 Å, which take in those of longer bonds. Of the couplings, 2 are too small to tell from none, and taken as none. The fit has no separate term for one bond within that reach, at 5.46 Å, so its coupling is either missing or taken in by others. The fit misses the energies by 0.09 meV per spin, where those energies span 16 meV per spin.", "All of one atom's couplings add up to: Fe +15.2 meV. In such a sum each counts as positive where it favours this order. In the model, parallel spins lie 16 meV per spin above this order, with the structure held.", "In the model this order is stable against every small turn, so no spiral, canting or other order lies lower.", "In one direction its order has next to no stiffness, since its layers or chains are hardly coupled or since couplings cancel, and a lone layer or chain of such spins never quite orders. So the Monte Carlo's figure is only an estimate: the temperature at which the order spreads across the finite sample that was simulated, or across one of its layers. Whether and where the real crystal orders would depend on its anisotropy and on quantum fluctuations, which are left out.", "The magnons are from linear spin-wave theory without anisotropy. The long waves' speed in the slowest direction couldn't be settled."]}, "run_times": {"this_property": ["r²SCAN+U+rVV10 single point, 12 runs (spin-polarised): from 14 s (60 atoms, 20 k-points) to 39 s (120 atoms, 12 k-points) on 16 vCPUs (AMD EPYC), summing to 5.3 min.", "UppASD, classical Heisenberg Monte Carlo temperature scan with the model's ground state and spin waves (4 spins and 12 couplings per cell, supercells of some thousands of spins): 47 s on 16 vCPUs (AMD EPYC).", "Together these used 98 vCPU-minutes."]}}